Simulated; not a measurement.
{"what": "The least recoil energy that knocks HCl off a surface, as in sputtering and in the ion step of plasma atomic layer etching", "surface": "bare amorphous HfO₂, then modified (added HCl: 12 in the cell, or 10.0 per nm²)", "kick": "It's given to the group HCl, led by its Cl, along the outward normal.", "series": "Other records change the material, its ending, the modifier, its coverage, the kicked atoms or the angle.", "method": "Born–Oppenheimer molecular dynamics in plane-wave PAW DFT, with r²SCAN in VASP, a cutoff of 400 eV and no dipole correction. It has Γ alone, Gaussian smearing of 0.08 eV, whose free energy it follows, and the PAW files Cl, H, Hf_pv and O.", "search": "The kicked atoms are given one common velocity, and the rest start still, at 0 K. Velocity Verlet moves them on VASP's forces, with no thermostat and a time step that keeps each move under about 0.1 Å. As bonds stretch, the electrons are solved again from spin-polarised starts, and a lower state is taken. A trial near the threshold then goes back to about where that state became the lower. The energy that it still gains is added to the outward motion of the kicked atoms and their ligands. A trial ends once the leading atom has turned back, or has come clear, with whatever it carries, by 2.5 Å more than the covalent radii's sum and at least 4 Å, or by 0.8 Å less once it's over the whole slab and pulled by under 0.2 eV/Å. One that does neither in 1.6 ps or 700 steps, or that nears the slab's next image, counts as not leaving. One that is clear counts as leaving if it has energy to spare. That is its kinetic energy along the normal, less the binding that remains and the numerical drift of the total energy, of which a hot molecule, or one with atoms that weren't kicked, is charged only its rise's share. The binding comes from the slab and the fragment calculated apart, each neutral and as it stands. Kicks are tried until one that takes it off and one that doesn't lie within 6%. That assumes that a stronger kick never does less, which can fail where the atom runs into others or can take them with it. Where that seemed likely, a weaker kick was tried too.", "limits": "This is one site and one direction, and counts only the first flight. What leaves is taken to be neutral, and the electrons stay in their lowest state that was found. Their total spin is free to change, which a real flight may be too quick for, and would then cost more. There are no vibrations, which would spread the threshold, and no spin–orbit coupling, which would lower it for a heavy open-shell atom. It isn't the ion energy at which sputtering begins, since an ion passes on only part of its energy, and that has to be turned outwards.", "check_against_measurements": "Three thresholds in r²SCAN were checked against electron-beam damage. A threshold's largest part is the energy to free an atom, which was checked by 24 elements' cohesive energies, without zero-point or spin–orbit terms. In r²SCAN those are a mean of 0.36 eV (6%) off, and the differences between elements 0.51 eV (25%), of which 94% have the right sign. The three thresholds meet the marks that were set beforehand, and those differences miss theirs, of 20%. Neither check has a surface of this sort, so it's unchecked.", "slab": "Hf₂₈Cl₁₂H₁₈O₅₉, over 119 Å². The slab was cut from a glass that the learned potential PET-MAD-S 1.6 quenched from the melt, and that r²SCAN+rVV10 relaxed to zero stress. Its lower part is held, and carries three split water molecules. That potential placed the water, and annealed the slab, and r²SCAN+rVV10 then chose among several forms. Of the surface before its modification: This is one patch of 1.2 nm² of one glass, whose sites differ from each other and from other patches'. The modified layer is the lowest, in r²SCAN+rVV10 in our DFT code, of those that learned potentials proposed after 11,421 trial structures. A plasma leaves a layer that is less ordered, and often thicker. Its lattice is r²SCAN+rVV10's, from our DFT code. Its free atoms were relaxed in r²SCAN in VASP, to a largest force of 0.04 eV/Å.", "threshold_in_r²SCAN": {"eV": 0.39, "between_eV": [0.3789, 0.4014], "found": "as the middle of those two kicks, to within 2.9%", "the_Cl_leaves_just_above_it_as": "HCl", "ratio_to_the_frozen_removal_energy": 1.01}, "the_kicked_atoms": {"about": "In r²SCAN, before the kick. Bonds are judged by distance, up to 1.25 times the covalent radii's sum, but none is counted between a compound's cations, and only one for an H on a non-metal. Bader's charges scatter by about 0.1 e between like atoms.", "kicked_mass_Da": 36.5, "depth_of_the_Cl_under_the_highest_atom_Å": 1.31, "bonds_to_the_rest_Å": "none", "bonds_within_the_group_Å": {"Cl–H": [1.3]}, "nearest_contact": "H–Cl, at 2.35 Å. With no bond by that rule, it may still be held by its charge or by hydrogen bonds.", "Bader_charges_e": {"the_kicked_Cl": -0.38, "the_whole_group": 0.0}, "the_slab's_gap_on_these_k_points_eV": 4.41}, "frozen_removal_energy": {"about": "The energy to take the kicked atoms far away with every atom frozen, theirs and the slab's, as single points on the r²SCAN structure. The slab and the free atoms are each neutral, and each the lowest that a few starting spins led to. The other methods start from r²SCAN's electronic states, and only rVV10 has long-range dispersion. Nothing relaxes, so it's more than a desorption energy.", "eV": {"r²SCAN": 0.39, "r²SCAN+rVV10": 0.53, "PBEsol": 0.38, "RPBE": 0.1, "HSE06": 0.28}, "the_methods": "agree that it costs energy", "spread_eV": 0.43, "spread_%_of_r²SCAN's": 110.8, "moments_in_r²SCAN_μB": {"free HCl": 0, "the slab that is left": 0.0}}, "trials_in_r²SCAN": [{"kick_eV": 0.3789, "outcome": "the Cl turned back", "after_fs": 879, "steps_calculated": 586, "highest_rise_of_the_group's_centre_Å": 4.67, "drift_of_the_total_energy_%_of_the_kick": -7.5}, {"kick_eV": 0.4014, "outcome": "HCl leaves", "after_fs": 436, "steps_calculated": 291, "highest_rise_of_the_group's_centre_Å": 4.01, "kinetic_energy_along_the_normal_eV": 0.06, "binding_that_remains_eV": 0.07, "spare_eV": 0.01, "drift_of_the_total_energy_%_of_the_kick": -3.5}, {"kick_eV": 0.4378, "outcome": "HCl leaves", "after_fs": 358, "steps_calculated": 239, "highest_rise_of_the_group's_centre_Å": 3.8, "kinetic_energy_along_the_normal_eV": 0.11, "binding_that_remains_eV": 0.06, "spare_eV": 0.06, "drift_of_the_total_energy_%_of_the_kick": -2.4}, {"kick_eV": 0.5059, "outcome": "HCl leaves", "after_fs": 276, "steps_calculated": 184, "highest_rise_of_the_group's_centre_Å": 3.47, "kinetic_energy_along_the_normal_eV": 0.19, "binding_that_remains_eV": 0.07, "spare_eV": 0.14, "drift_of_the_total_energy_%_of_the_kick": -2.6}, {"kick_eV": 0.8432, "outcome": "HCl leaves", "after_fs": 175, "steps_calculated": 117, "highest_rise_of_the_group's_centre_Å": 3.26, "kinetic_energy_along_the_normal_eV": 0.54, "binding_that_remains_eV": 0.07, "spare_eV": 0.48, "drift_of_the_total_energy_%_of_the_kick": -1.3}], "the_slowest_flight_that_left": {"about": "In r²SCAN, after the kick of 0.4014 eV. The rise, the kinetic energy and the pull are along the normal, for the centre of mass of the kicked atoms with any ligands that hung on them, less any that have broken away. Their moment is that within the PAW spheres, which hold only part of it.", "columns": ["fs", "rise_Å", "kinetic_energy_eV", "the_cell's_potential_energy_eV", "pull_back_eV_per_Å", "moment_μB"], "rows": [[35.8, 0.51, 0.34, 0.05, 0.17, 0.0], [74.8, 1.0, 0.27, 0.13, 0.12, 0.0], [119.8, 1.51, 0.21, 0.18, 0.1, 0.0], [169.3, 2.01, 0.17, 0.22, 0.07, 0.0], [224.8, 2.51, 0.14, 0.24, 0.06, 0.0], [286.3, 3.01, 0.11, 0.26, 0.05, 0.0], [355.3, 3.51, 0.09, 0.28, 0.05, 0.0], [434.8, 4.0, 0.06, 0.28, 0.05, 0.0]], "hardest_pull_eV_per_Å": 0.17, "at_a_rise_of_Å": 0.53, "as_HCl_comes_clear": {"angle_from_the_normal_deg": 37, "kinetic_energy_of_its_sideways_motion_eV": 0.04, "kinetic_energy_of_its_rotation_and_vibration_eV": 0.0, "kinetic_energy_of_the_slab_eV": 0.01, "largest_move_of_an_atom_of_the_slab_Å": 0.42}}, "tests_of_the_method": {"The frozen removal energy in r²SCAN on a shifted 2×2 mesh": {"eV": 0.39, "difference_eV": 0.0, "difference_%": -0.3}}, "structure": {"about": "In Å, with atoms counted from 0.", "cell": [[11.045, 0.0, 0.0], [-0.301, 10.819, 0.0], [0.0, 0.0, 28.7]], "symbols": ["O", "O", "O", "Hf", "Hf", "O", "O", "O", "Hf", "O", "Hf", "Hf", "O", "O", "O", "O", "O", "Hf", "O", "Hf", "Hf", "O", "O", "O", "O", "O", "O", "Hf", "O", "O", "Hf", "O", "Hf", "Hf", "O", "Hf", "O", "O", "O", "Hf", "O", "H", "H", "O", "H", "H", "O", "H", "H", "O", "Hf", "O", "O", "O", "O", "O", "Hf", "Hf", "O", "Hf", "O", "O", "Hf", "O", "O", "Hf", "O", "O", "Hf", "O", "Hf", "Hf", "O", "O", "H", "H", "Cl", "Cl", "Cl", "Cl", "Cl", "Cl", "H", "Cl", "Cl", "O", "O", "O", "Hf", "Hf", "O", "O", "O", "O", "O", "Hf", "O", "O", "O", "Hf", "O", "O", "O", "Hf", "H", "H", "H", "H", "H", "H", "Cl", "H", "Cl", "Cl", "Cl", "H", "H"], "positions": [[4.261, 1.958, 4.916], [9.528, 8.735, 4.066], [10.165, 4.413, 4.75], [1.026, 4.792, 4.981], [-0.088, 9.996, 4.558], [4.146, 7.474, 2.655], [6.901, 8.256, 4.61], [1.971, 3.436, 3.627], [3.057, 7.979, 4.209], [5.046, 4.194, 6.951], [2.333, 1.742, 4.914], [5.618, 2.347, 6.356], [9.872, 0.572, 5.287], [7.57, 2.533, 5.751], [1.544, 9.102, 3.87], [0.983, 5.385, 6.872], [2.018, 6.307, 4.3], [8.725, 8.243, 5.782], [9.403, 6.454, 6.39], [8.717, 4.309, 6.109], [5.617, 9.168, 6.042], [10.53, 9.066, 6.431], [4.279, 2.08, 8.061], [5.564, 0.263, 6.567], [1.72, 0.124, 5.932], [3.958, 7.954, 6.117], [6.887, 7.56, 6.973], [8.797, 1.012, 6.78], [7.66, 9.826, 6.836], [9.74, 2.813, 7.216], [-0.152, 6.857, 7.828], [7.726, 4.499, 7.956], [0.732, 10.249, 7.7], [0.517, 3.438, 7.92], [1.548, 3.061, 6.13], [6.206, 5.764, 7.69], [1.466, 8.172, 7.661], [6.846, 1.814, 8.203], [5.192, 9.052, 8.168], [3.387, 7.977, 8.179], [6.962, 5.309, 5.578], [6.879, 6.044, 4.958], [6.892, 8.544, 3.691], [1.034, 0.885, 3.479], [0.503, 1.544, 3.021], [2.618, 3.776, 3.006], [4.565, 9.685, 4.312], [4.377, 10.627, 4.22], [3.936, 6.808, 2.0], [4.206, 6.145, 8.37], [4.078, 3.959, 8.911], [9.428, 8.055, 8.77], [9.977, 0.17, 8.241], [10.359, 5.084, 8.676], [5.936, 4.51, 9.724], [2.786, 10.175, 8.559], [5.139, 0.303, 8.654], [7.365, 8.805, 8.778], [0.987, 1.479, 8.302], [7.496, 3.031, 9.564], [-0.024, 3.129, 10.128], [0.336, 6.918, 10.149], [-0.887, 6.562, 15.421], [6.77, 6.963, 9.448], [6.561, 10.505, 9.582], [10.797, 1.087, 9.925], [8.405, 4.434, 10.753], [8.859, 1.646, 10.207], [10.106, 8.591, 10.692], [11.375, 2.49, 12.764], [6.996, 5.825, 11.036], [7.572, 11.052, 11.315], [0.987, 4.972, 11.668], [3.425, 5.37, 11.027], [6.419, 8.418, 15.574], [11.861, 2.084, 13.499], [8.257, 11.962, 13.62], [-1.528, 4.869, 13.569], [-0.178, 4.764, 16.716], [6.465, 7.673, 12.556], [-0.076, 8.27, 16.782], [5.848, 4.552, 12.797], [4.131, 5.138, 11.664], [9.625, 8.411, 13.635], [-3.157, 6.647, 16.07], [3.898, 2.838, 10.694], [0.396, 9.873, 9.718], [4.345, 0.27, 10.553], [10.325, 5.09, 10.647], [2.287, 10.13, 10.655], [2.116, 3.968, 9.144], [6.516, 1.977, 11.03], [8.209, 9.201, 10.649], [2.867, 8.098, 10.208], [5.686, 1.802, 14.091], [4.856, 1.593, 12.028], [1.646, 1.162, 10.908], [9.859, 10.663, 11.585], [6.161, -0.104, 12.406], [1.933, 3.198, 11.131], [9.042, 6.749, 11.322], [3.588, 7.488, 12.831], [0.992, 8.719, 11.914], [2.022, 6.764, 11.511], [0.871, 8.92, 12.857], [6.663, 1.609, 14.132], [10.102, 10.961, 12.477], [6.11, -0.597, 13.24], [3.465, 7.638, 13.781], [5.51, 2.603, 14.604], [1.353, 6.568, 14.122], [4.554, 7.608, 12.623], [3.222, -0.24, 13.149], [-5.61, 9.258, 15.476], [3.08, 3.018, 13.436], [9.045, 6.922, 12.295], [10.769, 3.146, 13.176]], "held_atoms": [0, 1, 2, 3, 4, 5, 6, 7, 8, 9, 10, 11, 12, 13, 14, 15, 16, 17, 18, 19, 20, 21, 22, 23, 24, 25, 26, 27, 28, 29, 30, 31, 32, 33, 34, 35, 36, 37, 38, 39, 40, 41, 42, 43, 44, 45, 46, 47, 48], "kicked_atoms": [113, 74], "direction_of_the_kick": [0, 0, 1], "moves_of_over_0.2_Å_by_the_end_of_the_trial_at_0.4014_eV": {"H 74": [0.51, -0.2, 3.2], "Cl 84": [0.06, -0.12, 0.19], "H 107": [-0.15, -0.25, -0.31], "H 108": [-0.03, -0.23, 0.01], "Cl 113": [0.62, -0.46, 4.03]}}, "run_times": ["r²SCAN relaxation in VASP (117 atoms): 1,120 s on 32 vCPUs (Intel Xeon).", "single point in VASP (r²SCAN), 8 runs (115 to 117 atoms): 77 to 416 s each on 32 vCPUs (AMD EPYC, Intel Xeon).", "single points of a free atom or molecule in VASP, in several spin states (r²SCAN), 5 runs (2 atoms): 42 to 62 s each on 16 vCPUs (AMD EPYC, Intel Xeon).", "a leg of a r²SCAN trajectory in VASP, 10 runs (117 atoms): 316 to 4,766 s each on 32 vCPUs (AMD EPYC, Intel Xeon).", "single points in VASP (r²SCAN, r²SCAN+rVV10, PBEsol, RPBE), 2 runs (115 to 117 atoms): 210 to 324 s each on 32 vCPUs (AMD EPYC).", "single points of a free atom or molecule in VASP, in several spin states (r²SCAN, r²SCAN+rVV10, PBEsol, RPBE) (2 atoms): 86 s on 16 vCPUs (AMD EPYC).", "r²SCAN single point in VASP, with Bader's charges by critic2 (117 atoms): 208 s on 32 vCPUs (AMD EPYC).", "single points in VASP (r²SCAN, HSE06), 2 runs (115 to 117 atoms): 747 to 1,065 s each on 32 vCPUs (AMD EPYC).", "single points of a free atom or molecule in VASP, in several spin states (r²SCAN, HSE06) (2 atoms): 77 s on 16 vCPUs (AMD EPYC)."]}